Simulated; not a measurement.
{"formula": "Ag2AuSnSe4", "space_group": "I-42m", "property": "optical response and colour of a metal", "method": {"name": "r²SCAN+rVV10", "program": "dft", "known_error": "In our tests on 21 metals, its reflectance near 633 nm missed the measured one by 4 percentage points in the median, but by 19 to 28 in copper, TiN and AuAl₂, and in an earlier test by 38 in VN."}, "notes": ["The spectrum is that of independent particles, without local fields or spin–orbit coupling. The free electrons' damping isn't calculated, but taken as 0.1 eV. The transitions between bands are smeared by 0.1 eV, and their lifetimes, which would smooth peaks and dips, are left out.", "A reflectance is a flat surface's at normal incidence, and the colour is that of its mirror reflection in daylight. They and ε are means over polarisations. The film is free-standing and has that mean ε, and the sunlight is AM1.5G. The sphere is far smaller than the wavelength, and a value for a range is a mean over photon energy. The dip is the lowest clear local minimum from 390 to 750 nm, and its place is only rough.", "r²SCAN+rVV10 puts the filled d bands of Ag too high, so any transitions from them begin too low, in a true metal by some tenths of an eV.", "The lowest plasmon is taken as the first energy at which ε₁ rises through zero with an ε₂ under 2, or under 5 if that zero is sharp. The strongest peak of energy loss can lie far higher. Over 8 eV ε₁ often grazes zero, so the plasmon can be many eV wide, and another zero could have counted. Its energy hasn't been tested against measurement."], "structure": {"cell": {"a": 5.939, "c": 12.025}, "sites": [["Ag", "4d", 0, 0.5, 0.25], ["Au", "2a", 0, 0, 0], ["Sn", "2b", 0, 0, 0.5], ["Se", "8i", 0.2498, 0.2498, 0.1232]], "relaxed_in": "r²SCAN+rVV10", "starting_structure": "a calculated one from the Alexandria database"}, "values": {"unscreened_plasma_energy_of_free_electrons_eV": 2.65, "polarisation_of_plasmon_and_onset": "none, as they are those of the mean ε", "lowest_plasmon_eV": 13.76, "interband_onset_eV": null, "reflectance_percent": {"450 nm": 22, "550 nm": 17, "633 nm": 28, "650 nm": 29}, "permittivity_at_633_nm": {"ε1": 3.1, "ε2": 6.2}, "dip_in_reflectance": {"wavelength_nm": 530, "reflectance_percent": 16}, "interband_ε2": {"0.5 eV": 8.5, "0.75 eV": 12, "1 eV": 7.4, "1.25 eV": 3.3, "1.5 eV": 4.3, "2 eV": 5.9, "3 eV": 3.7, "5 eV": 6.1}, "colour_CIELAB": {"L*": 52, "a*": 14, "b*": -2, "C*": 14}, "sunlight_absorbed_by_an_opaque_piece_percent": 70, "daylight_through_a_10_nm_film_percent": 67, "width_of_hyperbolic_range_eV": 0.0, "absorption_of_a_small_sphere_in_water_um2_per_um3": {"400 to 700 nm": 13, "700 to 1350 nm": 11}, "mean_interband_ε2_from_800_to_2500_nm": 7.1}, "ground_state": {"method": "r²SCAN+rVV10", "program": "dft", "energy_above_hull_meV_per_atom": 104, "magnetic_order": "none"}, "notes_on_the_results": {"notes": ["The free electrons' plasma energy is 2.65 eV (2.7 across c and 2.6 along c). The mean ε₁ first rises through zero at 1.21 eV, but with an ε₂ of 4.4 that is too damped to count as a plasmon. With such a loss a zero counts only if its width is under a fifth of its energy, and this one's width is 0.56 eV. The lowest zero that is sharp, or has little loss, is the plasmon at 13.76 eV.", "Up to 8 eV, the mean ε₂ of the transitions between bands has 5 peaks, of which the lowest in energy and the most prominent are 12 at 0.7 eV, 7.0 at 1.8 eV, 6.5 at 3.5 eV and 7.6 at 5.7 eV. It is already over 1 at 0.3 eV, the lowest energy that is looked at, so no onset is given. A clear window, in which it stays under 1 just above the plasmon, is looked for only where the plasmon lies under 5 eV.", "At 633 nm, depending on the polarisation, it reflects 27% across c and 29% along c, a contrast of 2 points.", "Between 0.5 and 5 eV, a small sphere of it in water absorbs with its most prominent peak at 1.18 eV, where its cross-section for each volume is 18 μm² per μm³ and ε is −1.0 + 5.4i for the polarisation that absorbs most. By 5 eV that cross-section has risen further, to 37. The sphere's plasmon needs ε₁ near −3.5 and a small ε₂.", "From 7.57 eV to 8 eV, the highest that is looked at, ε₁ is negative for one polarisation and positive for another, and that is the widest of several such stretches. But to count as hyperbolic it has to be larger in size than ε₂ in both, and no such range is 0.05 eV wide. Within that stretch it comes nearest at 7.71 eV, where ε is 0.33 + 5.2i across c and −0.32 + 5.0i along c."]}, "run_times": {"this_property": ["r²SCAN+rVV10 single point with independent-particle optics (8 atoms, 288 k-points, 144-point k-mesh for the optics, 127 bands, k·p interpolation between the k-points): 62 s on 4 vCPUs (AMD EPYC)."]}}